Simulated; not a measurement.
{"formula": "C40H24F4N2O8Rh2", "space_group": "P-1", "property": "band gap", "method": {"name": "HSE06, without phonons or spin–orbit coupling, but for the values that name the coupling", "program": "dft", "known_error": "In our tests on 13 compounds of Ru, Rh or Os without moments, to which it gave under 2.3 eV, HSE06's gap was always wider than the measured one, by 0.35 eV on average."}, "notes": ["Coordinates of k are in the reciprocal axes of the conventional cell."], "values": {"band_gap_eV": 2.08, "gap_type": "direct", "valence_top_at": "zone-boundary point k = (0, 0.5, 0)", "conduction_bottom_at": "zone-boundary point k = (0, 0.5, 0)", "least_direct_gap_eV": 2.08, "band_gap_with_spin_orbit_eV": 2.04}, "structure": {"cell": {"a": 9.747, "b": 10.83, "c": 11.181, "alpha": 66.22, "beta": 66.35, "gamma": 65.05}, "sites": [["N", "2i", 0.1508, 0.4694, 0.0141], ["H", "2i", 0.0143, 0.8496, 0.1302], ["H", "2i", 0.0999, 0.4497, 0.5734], ["H", "2i", 0.1458, 0.9165, 0.8149], ["H", "2i", 0.1405, 0.4847, 0.2446], ["H", "2i", 0.2483, 0.0736, 0.6635], ["H", "2i", 0.276, 0.1501, 0.1417], ["H", "2i", 0.2606, 0.2276, 0.4252], ["H", "2i", 0.2964, 0.7456, 0.6154], ["H", "2i", 0.3631, 0.3826, 0.6041], ["H", "2i", 0.3058, 0.9053, 0.3775], ["H", "2i", 0.3856, 0.3854, 0.814], ["H", "2i", 0.4357, 0.9198, 0.0835], ["Rh", "2i", 0.3818, 0.4826, 0.0085], ["C", "2i", 0.0189, 0.9574, 0.8341], ["C", "2i", 0.0171, 0.5095, 0.1105], ["C", "2i", 0.0257, 0.5136, 0.2325], ["C", "2i", 0.0585, 0.1221, 0.1697], ["C", "2i", 0.0703, 0.9153, 0.1338], ["C", "2i", 0.1082, 0.4504, 0.667], ["C", "2i", 0.1357, 0.4573, 0.9048], ["C", "2i", 0.2209, 0.0829, 0.1392], ["C", "2i", 0.2581, 0.4127, 0.6841], ["C", "2i", 0.2343, 0.8711, 0.1042], ["C", "2i", 0.2716, 0.4146, 0.8002], ["C", "2i", 0.3085, 0.9556, 0.1065], ["C", "2i", 0.3473, 0.113, 0.6011], ["C", "2i", 0.33, 0.7357, 0.0687], ["C", "2i", 0.3544, 0.1991, 0.4692], ["C", "2i", 0.3948, 0.7865, 0.5539], ["C", "2i", 0.3994, 0.8745, 0.4224], ["C", "2i", 0.4713, 0.077, 0.6522], ["C", "2i", 0.4828, 0.25, 0.391], ["C", "2i", 0.4886, 0.3416, 0.2499], ["O", "2i", 0.257, 0.6659, 0.063], ["O", "2i", 0.3794, 0.3617, 0.2032], ["O", "2i", 0.3984, 0.6065, 0.8135], ["O", "2i", 0.4781, 0.6992, 0.0467], ["F", "2i", 0.0292, 0.7573, 0.7943], ["F", "2i", 0.465, 0.9911, 0.7797]], "relaxed_in": "r²SCAN+rVV10", "starting_structure": "a measured one from the Crystallography Open Database"}, "ground_state": {"method": "r²SCAN+rVV10", "program": "dft", "energy_above_hull_meV_per_atom": 264, "band_gap_eV": 1.04, "magnetic_order": "none"}, "notes_on_the_results": {"notes": ["The valence bands are as high at Γ, to within 0.01 eV.", "The gap with spin–orbit coupling is HSE06's, less the 0.04 eV that the coupling takes from the gap in r²SCAN on this structure."]}, "run_times": {"this_property": ["HSE06 single point with band energies (80 atoms, 8 k-points, bands at 5 k-points): 44 s on 32 vCPUs (AMD EPYC).", "r²SCAN single point, 2 runs (80 atoms): 11 s (12 k-points) and 49 s (48 k-points) on 16 vCPUs (AMD EPYC).", "r²SCAN single point with band energies, 2 runs (80 atoms, 12 k-points): 30 s (bands at 37 k-points) and 49 s (bands at 82 k-points) on 16 vCPUs (AMD EPYC).", "r²SCAN+SOC single point with band energies (80 atoms, 12 k-points, with a search for the band edges over many further k-points): 63 s on 16 vCPUs (AMD EPYC).", "Together these used 77 vCPU-minutes.", "Of these, the runs added for a study of the band edges with spin–orbit coupling (methods run: r²SCAN, r²SCAN+SOC) used 54 vCPU-minutes.", "A calculation may also rest on runs that weren't added for it."]}}